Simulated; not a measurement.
{"material": "amorphous Ge₂₈Ga₁₇Se₅₅", "nominal_atomic_percent": {"Ga": 17.0, "Ge": 28.0, "Se": 55.0}, "how_its_cells_were_made": "A learned potential (a NEP) cooled 6 melts of about 100 atoms (starting temperature 1200 K) at 0.7 K/ps, under 0.3 GPa, and another, PET-MAD, annealed them. VASP, in r²SCAN+rVV10 without spin, then relaxed each glass's atoms and volume at 0 K. The melts were cooled under a load, which was chosen to bring six trial glasses near their measured densities. So fast a quench leaves more disorder than a real glass has, and the composition may really crystallise or unmix.", "cell": "Number 4 of 6. One cell's values scatter about the glass's.", "atoms_in_the_cell": {"Ga": 18, "Ge": 29, "Se": 57}, "structure": {"method": "A learned potential's quench, last relaxed in r²SCAN+rVV10 by our DFT code.", "cubic_cell_side_angstrom": 14.081, "positions_angstrom": {"Ga": [[6.8, 11.63, 10.27], [12.75, 11.88, 8.38], [13.4, 1.62, 8.65], [1.16, 12.72, 0.2], [4.45, 8.74, 5.44], [3.79, 4.67, 6.79], [5.62, 6.03, 0.21], [2.62, 4.14, 1.65], [1.78, 6.12, 4.85], [1.43, 9.71, 6.01], [12.01, 4.72, 10.06], [0.98, 13.72, 6.01], [5.67, 0.72, 10.77], [10.52, 8.18, 0.97], [13.85, 10.73, 12.1], [2.93, 12.19, 3.53], [13.11, 5.27, 2.18], [9.06, 12.72, 4.32]], "Ge": [[8.84, 11.22, 0.81], [9.64, 5.24, 7.8], [6.04, 11.29, 6.57], [14.03, 0.9, 2.66], [11.07, 11.47, 1.84], [9.23, 10.28, 6.76], [1.71, 14.03, 10.41], [4.23, 3.38, 12.63], [4.03, 7.79, 9.21], [3.31, 10.76, 11.22], [0.14, 7.99, 9.95], [3.64, 1.01, 1.19], [8.3, 2.96, 0.28], [2.26, 7.25, 13.77], [7.82, 5.88, 11.6], [5.61, 2.4, 0.42], [11.59, 0.52, 11.12], [0.49, 5.52, 8.02], [6.8, 14.08, 2.17], [10.64, 4.12, 0.7], [11.77, 8.0, 8.31], [7.02, 3.15, 8.02], [8.49, 3.44, 11.82], [8.35, 12.98, 13.16], [11.84, 13.74, 1.12], [11.43, 7.88, 4.49], [8.08, 2.11, 4.63], [6.42, 8.23, 10.24], [9.9, 5.11, 2.96]], "Se": [[5.26, 13.1, 9.21], [12.77, 3.08, 1.33], [8.81, 2.08, 6.89], [13.36, 0.93, 4.99], [0.49, 11.66, 9.93], [8.0, 5.7, 0.15], [1.9, 10.57, 13.42], [6.06, 0.94, 4.32], [1.31, 6.09, 2.43], [1.51, 0.94, 8.02], [11.99, 5.34, 4.32], [10.94, 11.28, 4.21], [7.73, 1.88, 10.06], [4.98, 2.61, 7.0], [3.15, 5.58, 8.91], [8.97, 12.3, 11.0], [4.35, 7.95, 0.66], [8.69, 9.14, 13.81], [12.76, 8.71, 11.78], [10.92, 3.1, 11.52], [8.22, 12.65, 6.57], [12.51, 3.73, 7.88], [5.73, 10.08, 11.87], [2.15, 4.47, 13.37], [9.96, 0.57, 13.79], [4.45, 12.89, 1.74], [1.6, 3.99, 5.94], [3.83, 2.26, 10.59], [13.04, 12.81, 13.16], [2.05, 0.69, 13.56], [6.66, 9.35, 5.1], [4.2, 6.35, 4.99], [2.59, 8.29, 11.1], [10.92, 10.35, 8.78], [11.65, 14.04, 8.34], [6.11, 13.9, 12.98], [7.43, 11.66, 2.76], [7.24, 9.96, 8.52], [5.27, 5.48, 11.91], [7.19, 5.46, 8.4], [0.71, 12.4, 2.55], [2.46, 2.1, 2.98], [12.41, 9.61, 1.31], [7.94, 4.46, 4.17], [9.35, 7.48, 3.03], [13.9, 1.62, 11.04], [11.88, 6.25, 0.23], [13.89, 11.51, 6.2], [5.0, 4.37, 1.9], [10.01, 7.47, 6.57], [2.74, 9.73, 3.92], [10.39, 6.54, 9.91], [0.24, 7.65, 5.84], [3.26, 13.38, 5.49], [0.07, 5.54, 10.73], [9.72, 0.84, 3.49], [3.39, 9.57, 7.54]]}}, "density": {"method": "The volume that VASP's r²SCAN+rVV10 gave after the learned potential's quench.", "known_error": "It was about 4% under the measured density in 32 chalcogenide glasses and films.", "g_per_cm3": 4.68}, "thermal_conductivity": {"method": "Calculated by the harmonic theory of Allen and Feldman, in r²SCAN+rVV10 without spin, by our plane-wave PAW DFT code. That relaxed the cell's atoms again at its volume, to 0.003 eV/Å, and found its force constants by perturbation theory, at 420 eV and Γ. They were interpolated to 4×4×4 wavevectors, with the long-ranged forces of the Born charges. A mode's diffusivity sums its couplings to the others by the heat flux, and we gave that sum's delta function a Gaussian's standard deviation of 0.42 meV, which is four spacings of the lower half of the modes. The modes have Bose–Einstein statistics, and the structure is frozen at every temperature. Anharmonicity, the long free paths of sound waves, any electrons' heat and a film's interfaces are left out.", "known_error": "It usually reads low, and it failed its check on changes. For about 35 chalcogenide glasses and films at room temperature, it gave a median of about 0.75 of the measured value, and 0.6 to 1.15 for eight in ten. Most bulk selenides read about 0.7, as did Ge₂Sb₂Te₅, the best-measured film, while one laboratory's films and two Te-rich glasses mostly read high. It followed the changes among bulk Ge–Ga–Se glasses, but among like tellurides it did worse than assuming none. Other temperatures are unchecked, and many such glasses soften or crystallise below 600 K.", "at_300_k_w_per_m_k": 0.209, "along_x_y_and_z_at_300_k_w_per_m_k": [0.207, 0.213, 0.207], "by_temperature_w_per_m_k": {"100 K": 0.181, "150 K": 0.197, "200 K": 0.203, "250 K": 0.207, "300 K": 0.209, "400 K": 0.211, "500 K": 0.212, "600 K": 0.212}}, "dielectric_response": {"method": "Perturbation theory in r²SCAN+rVV10 by our DFT code, on one shifted k-point, with the ions' part from the harmonic modes at Γ. One soft mode can dominate that part in a cell.", "known_error": "These weren't checked against measurements, and defect levels in a quenched cell's gap can inflate them. In 99 chalcogenide cells the electronic constant was a median 6% above that of a method in VASP, and the static one 9%. In this cell, the program warned that the k-points may be too few for this response.", "electronic_dielectric_constant": 8.97, "static_dielectric_constant": 17.2, "mean_born_charges_e": {"Ga": 2.56, "Ge": 2.21, "Se": -1.94}}, "run_times": ["r²SCAN+rVV10 relaxation, perturbation theory with a field and Allen–Feldman sums in our DFT code (104 atoms): 3,571 s on 16 vCPUs (AMD EPYC)."]}